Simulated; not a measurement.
{"formula": "K3Li2AlF9", "space_group": "P-3m1", "property": "relaxed structure and formation energy", "method": {"name": "r²SCAN", "program": "dft", "known_error": "On oxides and halides in our tests, it missed measured formation enthalpies by 0.07 eV per atom and volumes by 1% on average. Its competing phases and elements may have used any of our builds. Put on one zero, their energies agreed within 0.13 meV per atom in nine of ten, but about one magnetic run in fifty ended in another state."}, "notes": ["A learned potential took the relaxation's first steps, and DFT finished it. No distortion of lower symmetry was looked for, except any that an order of spins or orbitals brings, so the crystal may be unstable against one.", "The hull is built from a list of measured and predicted phases of these elements, in the same method. Most of those were relaxed by a learned potential and then loosely by DFT, which in a few left the potential's cell as it was.", "The states at the Fermi level are averaged over about 0.1 eV.", "A label such as K1 counts that element's sites, in the structure's order.", "The formation energy is relative to bcc K, bcc Li, fcc Al and F₂ molecules.", "Our list of phases has no other structure of this formula, so none was compared.", "r²SCAN can give a metal moments that are too large, or that the real one lacks, and can choose the wrong order."], "caution": "Some of these results are doubtful; see the notes after them.", "values": {"formation_energy_eV_per_atom": -3.135, "energy_above_hull_meV_per_atom": 26, "cohesive_energy_eV_per_atom": 4.28, "band_gap_eV": 0.0, "states_at_fermi_level_per_eV_per_atom": 0.19, "unenhanced_sommerfeld_coefficient_mJ_per_K2_per_mol_of_atoms": 0.45, "density_g_per_cm3": 3.03, "volume_Å3_per_atom": 12.04, "magnetic_order": "ferromagnetic", "kind_of_order_is_decided_in_this_method": false, "net_moment_μB_per_formula_unit": 1.0, "dimensions_of_bonding": 3, "is_polar": false, "nearest_neighbours_Å": {"Al–F": 1.81, "Li–F": 2.01, "K–F": 2.74}, "neighbours": {"K1": "12 F (6 at 2.74 and 6 at 2.85 Å) [KF₁₂ cuboctahedron]", "K2": "12 F (6 at 2.74, 3 at 2.76 and 3 at 2.82 Å) [KF₁₂ cuboctahedron]", "Li": "6 F (3 at 2.01 and 3 at 2.07 Å) [LiF₆ octahedron, angles 83 to 93°]", "Al": "6 F at 1.81 Å [AlF₆ octahedron]", "F1": "2 Li at 2.07 Å (180° apart) and 4 K (2 at 2.74 and 2 at 2.76 Å)", "F2": "1 Al at 1.81 Å, 1 Li at 2.01 Å and 4 K (2 at 2.74, 1 at 2.82 and 1 at 2.85 Å)"}, "shortest_distances_of_other_pairs_Å": {"K–Li": 3.29, "K–Al": 3.39, "Li–Al": 3.82, "K–K": 3.89}, "lowest_mixture_of_other_formulas": [{"formula": "K2LiAlF6", "space_group": "Fm-3m", "share_of_atoms": 0.667, "formation_energy_eV_per_atom": -3.493, "structure_is_from": "the Materials Project"}, {"formula": "KF2", "space_group": "I4/mmm", "share_of_atoms": 0.2, "formation_energy_eV_per_atom": -2.048, "structure_is_from": "our own calculations"}, {"formula": "LiF", "space_group": "Fm-3m", "share_of_atoms": 0.133, "formation_energy_eV_per_atom": -3.171, "structure_is_from": "the Materials Project"}], "energy_above_that_mixture_meV_per_atom": 26}, "structure": {"cell": {"a": 5.474, "c": 6.961}, "sites": [["K", "1a", 0, 0, 0], ["K", "2d", "1/3", "2/3", 0.3251], ["Li", "2d", "1/3", "2/3", 0.808], ["Al", "1b", 0, 0, 0.5], ["F", "3e", 0.5, 0, 0], ["F", "6i", 0.1562, 0.8438, 0.6506]], "relaxed_in": "r²SCAN", "before_relaxation": {"source": "a calculated one from the Alexandria database", "space_group": "P-3m1", "cell": {"a": 5.607, "c": 7.074}, "sites": [["K", "1a", 0, 0, 0], ["K", "2d", "1/3", "2/3", 0.3232], ["Li", "2d", "1/3", "2/3", 0.8168], ["Al", "1b", 0, 0, 0.5], ["F", "3e", 0.5, 0, 0], ["F", "6i", 0.1547, 0.8453, 0.65]]}}, "notes_on_the_results": {"notes": ["Through its 6 F, Li shares corners with 3 Li (Li–F–Li 180°) and 3 Al. Through its 6 F, Al shares corners with 6 Li. That count leaves out K.", "The magnetic order is undecided, since the lowest states are too close to rank with confidence.", "Its Fermi level lies about 0.2 eV below a gap of about 8.6 eV, with 1 hole between them for every 15 atoms. The crystal's carriers and moments are those of holes in its anions' p bands. A functional without exact exchange spreads such holes too far, and so can a hybrid on the same symmetric structure. A real crystal would probably trap them, on single anions or in bonds between two, and not be a magnetic metal."]}, "run_times": {"relaxation_and_ground_state": ["The learned potential PET-MAD, first guess at the structure, which DFT may not use (15 atoms): 17 s on 4 vCPUs (AMD EPYC).", "r²SCAN single point, 4 runs (15 atoms): from 12 s (135 k-points, light settings) to 19 s (135 k-points, spin-polarised, light settings) on 4 vCPUs (Intel Xeon), summing to 65 s.", "r²SCAN single point, 8 runs (spin-polarised): from 6 s (15 atoms, 135 k-points, light settings) to 19 s (30 atoms, 72 k-points, light settings) on 16 vCPUs, summing to 93 s.", "r²SCAN relaxation (15 atoms, 288 k-points, spin-polarised, 7 steps): 15 s on 16 vCPUs (Intel Xeon).", "r²SCAN single point with band energies, 2 runs (15 atoms, 486 k-points, spin-polarised): 8 s (bands at 6 k-points) and 16 s (bands at 131 k-points) on 16 vCPUs.", "Together these used 41 vCPU-minutes."]}}